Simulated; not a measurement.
{"formula": "Nb4SiC3", "space_group": "P6_3/mmc", "property": "optical response and colour of a metal", "method": {"name": "r²SCAN", "program": "dft", "known_error": "In our tests on 21 metals, its reflectance near 633 nm missed the measured one by 4 percentage points in the median, but by 19 to 28 in copper, TiN and AuAl₂, and in an earlier test by 38 in VN."}, "notes": ["The spectrum is that of independent particles, without local fields or spin–orbit coupling. The free electrons' damping isn't calculated, but taken as 0.1 eV. The transitions between bands are smeared by 0.1 eV, and their lifetimes, which would smooth peaks and dips, are left out.", "A reflectance is a flat surface's at normal incidence, and the colour is that of its mirror reflection in daylight. They and ε are means over polarisations. The film is free-standing and has that mean ε, and the sunlight is AM1.5G. The sphere is far smaller than the wavelength, and a value for a range is a mean over photon energy.", "The lowest plasmon is taken as the first energy at which ε₁ rises through zero with an ε₂ under 2, or under 5 if that zero is sharp. The strongest peak of energy loss can lie far higher. Over 8 eV ε₁ often grazes zero, so the plasmon can be many eV wide, and another zero could have counted. Its energy hasn't been tested against measurement."], "values": {"unscreened_plasma_energy_of_free_electrons_eV": 4.18, "least_unscreened_plasma_energy_over_polarisations_eV": 3.76, "polarisation_of_plasmon_and_onset": "along c", "lowest_plasmon_eV": 22.5, "interband_onset_eV": null, "reflectance_percent": {"450 nm": 55, "550 nm": 55, "633 nm": 57, "650 nm": 57}, "permittivity_at_633_nm": {"ε1": 0.05, "ε2": 25}, "interband_ε2": {"0.5 eV": 67, "0.75 eV": 42, "1 eV": 34, "1.25 eV": 42, "1.5 eV": 33, "2 eV": 24, "3 eV": 14, "5 eV": 11}, "colour_CIELAB": {"L*": 79, "a*": 0, "b*": 1, "C*": 1}, "sunlight_absorbed_by_an_opaque_piece_percent": 40, "daylight_through_a_10_nm_film_percent": 19, "width_of_hyperbolic_range_eV": 0.0, "absorption_of_a_small_sphere_in_water_um2_per_um3": {"400 to 700 nm": 13, "700 to 1350 nm": 4.2}, "mean_interband_ε2_from_800_to_2500_nm": 41}, "structure": {"cell": {"a": 3.191, "c": 22.826}, "sites": [["Nb", "4e", 0, 0, 0.1653], ["Nb", "4f", "1/3", "2/3", 0.058], ["Si", "2c", "1/3", "2/3", 0.25], ["C", "2a", 0, 0, 0], ["C", "4f", "1/3", "2/3", 0.6135]], "relaxed_in": "r²SCAN", "starting_structure": "a calculated one from the Materials Project"}, "ground_state": {"method": "r²SCAN", "program": "dft", "energy_above_hull_meV_per_atom": 55, "magnetic_order": "none"}, "notes_on_the_results": {"notes": ["The free electrons' plasma energy is 4.18 eV (3.8 across c and 4.9 along c). The plasmon is given for light polarised along c, where the crystal conducts best. That polarisation's ε₁ first rises through zero at 1.01 eV, but with an ε₂ of 28 that is too damped to count as a plasmon. The lowest zero that is sharp, or has little loss, is the plasmon at 22.50 eV.", "For light polarised along c, the ε₂ of the transitions between bands is already over 1 at 0.3 eV, the lowest energy that is looked at, so no onset is given. A clear window, in which it stays under 1 just above the plasmon, is looked for only where the plasmon lies under 5 eV.", "At 633 nm, by axis, ε is 2.5 + 23i across c and −4.9 + 28i along c. Depending on the polarisation, it reflects 54% across c and 62% along c, a contrast of 8 points.", "The absorption of a small sphere of it in water has no strong, clear peak between 0.5 and 5 eV, but rises to 43 μm² per μm³ by 5 eV. The sphere's plasmon needs ε₁ near −3.5 and a small ε₂.", "From 1.23 eV to 2.44 eV, ε₁ is negative for one polarisation and positive for another, and that is the widest of several such stretches. But to count as hyperbolic it has to be larger in size than ε₂ in both, and no such range is 0.05 eV wide. Within that stretch it comes nearest at 2.24 eV, where ε is 4.5 + 23i across c and −4.2 + 20i along c."]}, "run_times": {"this_property": ["r²SCAN single point with independent-particle optics (16 atoms, 392 k-points, 104 empty bands): 23 min on 4 vCPUs (AMD EPYC)."]}}